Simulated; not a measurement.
{"formula": "Cu3TiF8", "space_group": "P1", "property": "orbital make-up of the electronic states", "method": {"name": "r²SCAN+U (U = 3 eV on Cu and 1.4 eV on Ti), with Löwdin's projections of the states", "program": "our DFT code", "known_error": "In our tests on eleven compounds of Cr to Ni, VASP's U, which acts on other orbitals than our DFT code's, gave the d states 1 to 9 points more of the valence edge, in one made the lowest empty state another band's, and moved the d states' centre up by up to 0.4 eV and the anion's p down by up to 0.6 in the five where those were compared, while another choice of orbitals often changes a share by 10 to 60% of itself."}, "notes": ["Our DFT code projects the states on free atoms' orbitals, made orthogonal by Löwdin's method, and our own script averages over energy, so counts and shares are approximate.", "A shell's centre is the mean energy of the middle 80% of its filled states, over all its element's atoms, and its marks are the means around their 10% and 90% points. Its count includes its share of the bonds, so a formally empty shell has one too.", "What a shell has below the lowest energy that is counted, as in the 2s bands of N, O and F, is left out, so its count can be short.", "Energies are from the valence-band top, and states are counted down to −12 eV. A shell may have gaps between its marks, so its centre is a mean and needn't be a level. Weight in a distant band can pull a mark far out, and the centre too.", "The U lowers the filled states of the shell that it acts on and raises the empty ones, so these figures depend on its size.", "The shares of the highest filled and the lowest empty state are means over any states that are degenerate with them. Those within 0.3 eV can differ, since a flatter band nearby can outweigh that state.", "The rest of the states lies in shells that aren't named, such as most elements' outer s, or in no orbital, as between the atoms. Most metals' empty p shells aren't projected on, so their neighbours' counts and shares take in part of that weight.", "The remaining notes are on the crystal's structure and ground state.", "In our tests on five chlorides and bromides, the gap in r²SCAN with a U was up to 1.5 eV too narrow. We have tested no fluoride, whose gap may be several eV too narrow.", "r²SCAN+U can choose the wrong magnetic order, or give one to a crystal that really has none.", "With a U, an order of the d orbitals can distort a crystal far more than it really does."], "caution": "The crystal's structure or ground state is in some doubt; see the notes after the results.", "values": {"filled_shells": {"Cu 3d": {"electrons_per_atom": 9.6, "centre_eV": -2.17, "lower_mark_eV": -5.7, "upper_mark_eV": -0.6}, "Ti 3d": {"electrons_per_atom": 1.7, "centre_eV": -6.58, "lower_mark_eV": -7.6, "upper_mark_eV": -3.9}, "F 2p": {"electrons_per_atom": 5.6, "centre_eV": -5.54, "lower_mark_eV": -7.2, "upper_mark_eV": -3.9}}, "shares_within_0.3_eV_of_the_valence_band_top_percent": {"Cu 3d": 84, "F 2p": 10, "Ti 3d": 1, "the rest": 4}, "shares_within_0.3_eV_of_the_conduction_band_bottom_percent": {"Cu 3d": 75, "F 2p": 15, "Ti 3d": 6, "the rest": 4}, "shares_of_the_highest_filled_state_percent": {"Cu 3d": 85, "F 2p": 11, "Ti 3d": 1, "the rest": 4}, "shares_of_the_lowest_empty_state_percent": {"Cu 3d": 74, "F 2p": 15, "Ti 3d": 8, "the rest": 3}}, "structure": {"cell": {"a": 4.734, "b": 4.891, "c": 6.698, "alpha": 93.48, "beta": 92.81, "gamma": 95.65}, "sites": [["Cu", "1a", 0, 0, 0], ["Cu", "1a", 0.2538, 0.9104, 0.4058], ["Cu", "1a", 0.5556, 0.5203, 0.2684], ["Ti", "1a", 0.4768, 0.4835, 0.7754], ["F", "1a", 0.2117, 0.1643, 0.7847], ["F", "1a", 0.2256, 0.6322, 0.5899], ["F", "1a", 0.2647, 0.1871, 0.2118], ["F", "1a", 0.2845, 0.6512, 0.9796], ["F", "1a", 0.6274, 0.3282, 0.5493], ["F", "1a", 0.7143, 0.3356, 0.96], ["F", "1a", 0.7362, 0.8013, 0.7855], ["F", "1a", 0.8148, 0.8391, 0.2166]], "relaxed_in": "r²SCAN+U (U = 3 eV on Cu and 1.4 eV on Ti)", "starting_structure": "a calculated one from the Alexandria database"}, "ground_state": {"method": "r²SCAN+U", "program": "our DFT code", "energy_above_hull_meV_per_atom": 87, "magnetic_order": "antiferromagnetic", "kind_of_order_is_decided_in_this_method": false}, "notes_on_the_results": {"notes": ["The remaining notes are on the crystal's structure and ground state.", "The crystal's relaxation began in space group C222 with 12 atoms in the primitive cell, and didn't keep that symmetry.", "The lowest calculated mixture of competing phases rests on the fitted energy of Cu, with which that metal's compounds are usually off by 0.1 eV for each of its atoms, and seldom by over 0.3. Alloys and other metal-rich compounds of Cu are left out in r²SCAN+U, and one of them might lower the mixture.", "The magnetic order is undecided, since a start with parallel spins from this structure ends lower.", "Against the structure on which the magnetic orders were first compared, the lowest one's relaxation strains the crystal by up to 22.5% and shifts atoms by up to 1.00 Å.", "Relaxed from the crystal's structure, a start with parallel spins ends as low or lower, so the magnetic order is in doubt.", "The electrons with a U may settle in several states, and this is the lowest that a search found in this cell."]}, "run_times": {"this_property": ["Our DFT code, r²SCAN+U single point with density of states (24 atoms, 100 k-points, 648-point k-mesh for the density of states, spin-polarised): 6.7 min on 16 vCPUs (AMD EPYC)."]}}